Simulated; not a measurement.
{"property": "core-level binding energies and their shifts (XPS)", "surface": "bare monoclinic WO₃(001)", "species": "The face's own top atoms, with nothing added.", "structure_from": "r²SCAN+rVV10 in our DFT code relaxed it.", "series": ["Core levels of bare oxides, changing the oxide"], "slab": "The slab was cut from the bulk crystal, with 4 layers of octahedra, of which the lowest 2 are held. Half of the outer W keep their upright O. Its back is bare and relaxed. Here its cell has 96 O and 32 W in all, on 1.08 nm². The crystal's relaxed lattice is up to 2.5% from the measured one (Acta Cryst. B 25, 1420), and the slab's W planes lie 3 to 4% further apart than in that relaxed crystal.", "definition": "A binding energy is the energy that takes one electron out of that atom's core shell, with the other electrons relaxed and the nuclei held, as in the main line of an X-ray photoelectron spectrum (XPS). It counts from the clean face's vacuum level, with the substrate's own lines held where they are on the clean face, as spectra are aligned in practice. A measured spectrum counts from the sample's Fermi level, and so lies several eV lower, so it's the distances between the lines here, the substrate's included, that compare with one. A shift is this line less the other, so that a positive one is a higher binding energy. Its initial-state part is the change in the depth of the shell's Kohn–Sham level without a hole, and its final-state part is the rest, which is negative where the hole is better screened. Satellites, multiplets and vibrations are left out.", "method": "Plane-wave PAW DFT in VASP 6.6.1, in r²SCAN, HSE06 and PBEsol, all on that one structure, with a cutoff of 450 eV, real-space projectors, Gaussian smearing of 0.05 eV, a shifted 2×2 mesh, and the Coulomb kernel cut off across the vacuum. The PAW files are O and W_sv_GW. Each energy is the difference of two self-consistent total energies, with and without the hole (ΔSCF). The hole is spherical and has no spin, and the rest of the core is frozen. The runs have no spin. The electron leaves the slab. Our own classical correction turns the thin slab, with a hole in every cell, into a thick solid with one hole. It treats the hole as a charge in a layered dielectric (after Komsa and Pasquarello, Phys. Rev. Lett. 110, 095505, 2013), whose permittivity is the slab's own answer to a field in r²SCAN. With a hole the bands' fillings are held, with few or no empty bands, so VASP's warnings of too few bands and of their order are expected. The energy is minimised until a step gains under 3 meV, or for at most 16 steps (twice, if those still gain over 30), in PBEsol from the ground state's orbitals, and then in each other functional from the last one's. That aims at the state which grows out of the ground state, though where the hole pulls an empty level down, electrons can drift into it. HSE06 took one point of that mesh, plus r²SCAN's change from there to the whole mesh. Charges are Bader's, from critic2, and count the hole's own. They're only a rough guide to a shift, since a hole makes its atom's basin swell, and the border between two atoms of one element moves easily. A bond here is a distance within about 0.4 Å of the sum of two covalent radii.", "scale": "The calculation gives only differences, so each functional is made to match one measured line of each element, which no shift depends on: O 1s at 539.9 eV in H2O gas (as given by Ozaki et al., 2016); W 4f7/2 at 31.4 eV from the Fermi level in tungsten (as given by the X-Ray Data Booklet), with HSE06 made to match r²SCAN on a smaller cell of it.", "known_errors": "Our lab check was on OH, water and small molecules on oxides, half of them on TiO₂. r²SCAN missed 14 measured shifts between two lines of one element in one sample by 0.30 eV on average, or 11% of their mean size (HSE06 by 0.31 eV and PBEsol by 0.29 eV), and by 1.1 at most, and had the right sign in 14 of the 14 of 0.2 eV or more. It missed 4 distances between lines of unlike elements by 0.34 eV on average, or 0.16% (HSE06 by 0.26 eV and PBEsol by 0.53 eV), and by 0.5 at most. That met our own marks. It had no case like this one, with such a species on this sort of substrate, so these values' errors may be larger. A transition metal's own line in a compound is less sure: r²SCAN missed 6 measured shifts of Ti, Cr, Fe and Co between gases by 0.45 eV on average, or 18% (HSE06 by 0.30 eV). The scale of W is set in a metallic crystal, and carries over to other materials less well. On such scales r²SCAN's binding energies of gases were off from measurements by -0.1 to +0.1 eV for Sn, -1.2 to -0.3 eV for Ti, -1.1 to -0.3 eV for Cr, +0.3 to +0.4 eV for Fe and +0.2 to +0.9 eV for Co (at most 0.3%), and no other element was tested. A distance between such a line and another element's has that error too, and shifts between like compounds should be surer. On the molecules by which we chose the PAW files, r²SCAN's shifts differed on average from those of all-electron PySCF, whose whole core relaxes, by 0.03 eV for O (2%; 8 molecules; 0.05 eV in the final-state part alone) and 0.07 eV for W (1%; 4 molecules; 0.03 eV in the final-state part alone). In tests on a few insulators and semiconductors, a line moved by 0.03 eV on average and 0.16 at most with the holes twice as far apart, at the same coverage (21 holes, in PBEsol); by 0.03 eV on average and 0.10 at most with a thicker slab (9 holes, in PBEsol); by 0.01 eV on average and 0.08 at most with a finer k-mesh (15 holes, in PBEsol); by 0.03 eV on average and 0.13 at most with a cutoff of 600 eV and exact projectors (9 holes, in r²SCAN). Between our thin slabs of one compound, the distance of the substrate's own lines from each other varies by up to about 0.4 eV (0.7 in SrTiO₃). A line also depends on its structure: bonds 0.02 Å shorter moved one molecule's Hf 4f by 0.22 eV.", "substrate": {"about": "Its own lines are of a hole on one atom near the clean slab's middle, which is only 8 Å under its outermost atoms, moved by their initial-state shifts to the mean of that element's atoms there.", "binding_energy_eV": {"W 4f7/2": {"r²SCAN": 41.65, "HSE06": 42.06, "PBEsol": 41.08}, "O 1s": {"r²SCAN": 536.94, "HSE06": 536.98, "PBEsol": 536.98}}, "standard_deviation_of_those_atoms'_levels_in_r²SCAN_eV": {"W": 0.01, "O": 0.13}, "electronic_permittivity_in_the_slab's_middle_in_r²SCAN": 4.3}, "lines": [{"line": "O 1s", "atom": "O1", "which_is": "O bonded to W", "atoms_like_it_with_itself": 4, "bond_lengths_ang": {"W": [1.69]}, "height_over_the_clean_face's_outermost_heavy_atom_ang": 0.0, "binding_energy_eV": {"r²SCAN": 536.99, "HSE06": 537.11, "PBEsol": 537.0}, "shifts": [{"from": "the substrate's own line", "eV": {"r²SCAN": 0.05, "HSE06": 0.13, "PBEsol": 0.02}, "initial-state_part_in_r²SCAN_eV": 0.02, "final-state_part_in_r²SCAN_eV": 0.03}], "in_r²SCAN": {"bader_charge_without_and_with_the_hole_e": [-0.78, -0.5], "correction_for_the_hole's_images_already_included_eV": 3.54}}, {"line": "W 4f7/2", "atom": "W2", "which_is": "W bonded to 6 O", "atoms_like_it_with_itself": 4, "bond_lengths_ang": {"O": [1.69, 1.88, 1.91, 1.94, 1.97, 2.33]}, "height_over_the_clean_face's_outermost_heavy_atom_ang": -1.7, "doubt": "Its energy was slow to settle, probably as electrons drifted into a level that the hole pulls down. So every functional's value may include some or all of that transfer, and a measured line may be split, or lie higher. ", "binding_energy_eV": {"r²SCAN": 41.74, "HSE06": 42.13, "PBEsol": 41.2}, "shifts": [{"from": "the substrate's own line", "eV": {"r²SCAN": 0.09, "HSE06": 0.07, "PBEsol": 0.12}, "initial-state_part_in_r²SCAN_eV": -0.23, "final-state_part_in_r²SCAN_eV": 0.32}], "in_r²SCAN": {"bader_charge_without_and_with_the_hole_e": [3.06, 2.91], "correction_for_the_hole's_images_already_included_eV": 3.51}}, {"line": "O 1s", "atom": "O3", "which_is": "O bonded to 2 W", "atoms_like_it_with_itself": 8, "bond_lengths_ang": {"W": [1.87, 1.94]}, "height_over_the_clean_face's_outermost_heavy_atom_ang": -1.8, "binding_energy_eV": {"r²SCAN": 537.05, "HSE06": 537.1, "PBEsol": 537.11}, "shifts": [{"from": "the substrate's own line", "eV": {"r²SCAN": 0.11, "HSE06": 0.12, "PBEsol": 0.13}, "initial-state_part_in_r²SCAN_eV": -0.1, "final-state_part_in_r²SCAN_eV": 0.21}], "in_r²SCAN": {"bader_charge_without_and_with_the_hole_e": [-1.08, -0.7], "correction_for_the_hole's_images_already_included_eV": 3.48}}, {"line": "W 4f7/2", "atom": "W4", "which_is": "W bonded to 5 O", "atoms_like_it_with_itself": 4, "bond_lengths_ang": {"O": [1.73, 1.85, 1.87, 1.9, 1.91]}, "height_over_the_clean_face's_outermost_heavy_atom_ang": -2.4, "binding_energy_eV": {"r²SCAN": 41.93, "HSE06": 42.34, "PBEsol": 41.37}, "shifts": [{"from": "the substrate's own line", "eV": {"r²SCAN": 0.27, "HSE06": 0.28, "PBEsol": 0.29}, "initial-state_part_in_r²SCAN_eV": 0.07, "final-state_part_in_r²SCAN_eV": 0.2}], "in_r²SCAN": {"bader_charge_without_and_with_the_hole_e": [3.06, 2.89], "correction_for_the_hole's_images_already_included_eV": 3.44}}, {"line": "O 1s", "atom": "O5", "which_is": "O bonded to 2 W", "atoms_like_it_with_itself": 8, "bond_lengths_ang": {"W": [1.9, 1.91]}, "height_over_the_clean_face's_outermost_heavy_atom_ang": -2.2, "binding_energy_eV": {"r²SCAN": 537.04, "HSE06": 537.08, "PBEsol": 537.09}, "shifts": [{"from": "the substrate's own line", "eV": {"r²SCAN": 0.1, "HSE06": 0.1, "PBEsol": 0.11}, "initial-state_part_in_r²SCAN_eV": -0.1, "final-state_part_in_r²SCAN_eV": 0.2}], "in_r²SCAN": {"bader_charge_without_and_with_the_hole_e": [-1.09, -0.7], "range_of_the_like_atoms'_initial-state_shifts_from_this_one_eV": [-0.01, 0.06], "correction_for_the_hole's_images_already_included_eV": 3.46}}], "agreement_of_the_functionals": {"shifts_whose_sign_they_agree_on": 3, "shifts_whose_sign_they_disagree_on": 0, "other_shifts_within_0.1_eV_of_zero_in_one_or_more": 2, "their_mean_span": "0.04 eV, or 32% of the shifts' mean size"}, "structure": {"about": "In Å, with z along the outward normal. The atoms with lines are numbered, and the slab's nearest atoms follow.", "cell_ang": [[10.416, 0.0, 0.0], [-0.042, 10.416, 0.0], [0.0, 0.0, 26.0]], "atoms": ["O1 0.00 0.00 0.00", "W2 5.56 -0.01 -1.67", "O3 4.04 1.20 -1.79", "W4 8.16 -2.65 -2.41", "O5 1.75 4.02 -2.17", "W 0.27 0.07 -1.66", "O 5.51 -0.33 -0.01", "O 8.11 -2.96 -4.11", "O 9.55 -1.44 -2.19", "W 2.93 2.56 -2.41", "O 9.27 -4.01 -1.79", "O 6.72 1.47 -1.70", "O 6.97 -1.19 -2.17", "O 6.71 -3.69 -1.74", "W 0.33 5.20 -1.67", "O 4.30 -1.42 -2.24", "O 5.54 0.38 -3.97", "O 1.48 1.51 -1.74", "O 4.32 3.76 -2.19", "O -0.92 3.79 -2.24", "O 1.50 6.68 -1.70", "O -1.18 1.22 -2.16", "O 0.28 4.88 -0.01", "O 1.75 -1.17 -1.79", "O 0.31 5.59 -3.97", "O 2.88 2.25 -4.11", "O 4.01 6.42 -2.16", "O 1.40 3.79 -5.73"]}, "run_times": ["the ground state of a slab in VASP, in PBEsol and then r²SCAN, with its answer to a field (128 atoms): 2,414 s on 16 vCPUs (AMD EPYC).", "the ground state of a slab in VASP, in PBEsol and then r²SCAN and then HSE06 (128 atoms): 10,606 s on 16 vCPUs (AMD EPYC).", "a core hole of a slab in VASP, in PBEsol and then r²SCAN, 7 runs (128 atoms): 641 to 1,199 s each on 16 vCPUs (AMD EPYC, Intel Xeon).", "a core hole of a slab in VASP, in PBEsol and then r²SCAN and then HSE06, 7 runs (128 atoms): 3,728 to 6,908 s each on 16 vCPUs (AMD EPYC, Intel Xeon)."]}